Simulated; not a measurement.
{"formula": "MgGeS3", "space_group": "C2/m", "property": "band gap", "method": {"name": "HSE06, without phonons or spin–orbit coupling, but for the values that name the coupling", "program": "dft", "known_error": "In our tests on 150 semiconductors to which it gave 1 to 4 eV, HSE06 missed the measured gap by 0.3 eV on average, and was up to about 1 eV too narrow in ionic ones."}, "notes": ["HSE06's band edges were sought on its k-mesh, at points where the ground state's bands lie at or near their edges, and where its own levels pointed to a narrower gap. So a place that symmetry doesn't fix is usually taken from those bands, and is only rough.", "Coordinates of k are in the reciprocal axes of the conventional cell."], "values": {"band_gap_eV": 2.72, "gap_type": "indirect", "valence_top_at": "near k = (1, 0.13, 0)", "conduction_bottom_at": "zone-boundary point k = (1, 0, −0.5)", "least_direct_gap_eV": 2.78, "least_direct_gap_at": "zone-boundary point k = (1, 0, −0.5)", "band_gap_with_spin_orbit_eV": 2.73}, "structure": {"cell": {"a": 12.422, "b": 3.57, "c": 9.916, "beta": 93.73}, "sites": [["Mg", "4i", 0.1449, 0, 0.3993], ["Ge", "4i", 0.421, 0, 0.213], ["S", "4i", 0.1427, 0, 0.9057], ["S", "4i", 0.3498, 0, 0.4159], ["S", "4i", 0.4029, 0, 0.767]], "relaxed_in": "r²SCAN+rVV10", "starting_structure": "a calculated one from the Alexandria database"}, "ground_state": {"method": "r²SCAN+rVV10", "program": "dft", "energy_above_hull_meV_per_atom": 88, "band_gap_eV": 1.99, "magnetic_order": "none"}, "notes_on_the_results": {"notes": ["The gap with spin–orbit coupling is HSE06's, plus the 0.01 eV that the coupling adds to the gap in r²SCAN on this structure."]}, "run_times": {"this_property": ["HSE06 single point with band energies (10 atoms, 60 k-points, bands at 5 k-points): 17 s on 16 vCPUs (AMD EPYC).", "r²SCAN single point, 2 runs (10 atoms): 7 s (60 k-points) and 10 s (180 k-points) on 4 vCPUs (AMD EPYC).", "r²SCAN single point with band energies (10 atoms, 60 k-points, bands at 107 k-points): 5 s on 16 vCPUs (AMD EPYC).", "r²SCAN single point with band energies (10 atoms, 60 k-points, bands at 25 k-points): 8 s on 4 vCPUs (AMD EPYC).", "r²SCAN+SOC single point with band energies (10 atoms, 60 k-points, with a search for the band edges over many further k-points): 12 s on 16 vCPUs (AMD EPYC).", "Together these used 11 vCPU-minutes.", "Of these, the runs added for a study of the band edges with spin–orbit coupling (methods run: r²SCAN, r²SCAN+SOC) used 6.2 vCPU-minutes.", "A calculation may also rest on runs that weren't added for it."]}}